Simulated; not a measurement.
{"formula": "C6H13Cl2Fe2NO11", "space_group": "Cc", "property": "surface energy and band edges", "of": {"face": "(0 0 1)", "terminations": ["Cl, with Fe (out of FeH) at 1.29 Å, HO2 (out of CHO2) at 1.60 Å, HO at 2.03 Å and 2 C at 2.59 Å beneath it as cut", "H, with H at 0.61 Å, C (out of CHO2) at 0.89 Å, H (out of FeH) at 1.21 Å, H at 1.52 Å, H at 1.71 Å, C at 2.00 Å, Cl at 2.25 Å, N at 2.35 Å and O at 2.61 Å beneath it as cut"]}, "method": {"name": "r²SCAN+U+rVV10 (U = 2.5 eV on Fe) on a slab", "program": "dft"}, "notes": ["The cut isn't flat, but goes round some atoms.", "The slab's two sides differ, so its energy and stress are their means, and any pair of numbers is in the order of the terminations.", "With a U, the d or f electrons at a face may have several states, and no other was sought.", "The slab is bare and stoichiometric. A learned potential (PET-OMat) chose its cut.", "The remaining notes are on the crystal's structure and ground state.", "In our tests on oxides, the gap in r²SCAN with a U missed measured ones by 0.5 eV on average, and was about as often too wide as too narrow.", "r²SCAN+U+rVV10 can choose the wrong magnetic order, or give one to a crystal that really has none."], "caution": "Some of these results are doubtful; see the notes after them.", "values": {"mean_surface_energy_J_per_m2": null, "ionisation_energy_eV": null, "electron_affinity_eV": null}, "structure": {"cell": {"a": 9.024, "b": 14.482, "c": 12.971, "beta": 113}, "sites": [["N", "4a", 0.0027, 0.1112, 0.0004], ["H", "4a", 0.0353, 0.2426, 0.9464], ["H", "4a", -0.0108, 0.0725, 0.9306], ["H", "4a", 0.072, 0.0583, 0.3749], ["H", "4a", 0.1231, 0.1113, 0.0513], ["H", "4a", 0.161, 0.4273, 0.5591], ["H", "4a", 0.1924, 0.323, 0.4045], ["H", "4a", 0.2424, 0.2194, 0.3548], ["H", "4a", 0.2796, 0.3262, 0.3034], ["H", "4a", 0.3285, 0.5516, 0.5856], ["H", "4a", 0.389, 0.4217, 0.8404], ["H", "4a", 0.4469, 0.2588, 0.5464], ["H", "4a", 0.4403, 0.4223, 0.5416], ["H", "4a", 0.3909, 0.4873, 0.6931], ["Fe", "4a", 0.0325, 0.2988, 0.6205], ["Fe", "4a", 0.4083, 0.0395, 0.8999], ["C", "4a", 0.0589, 0.4296, 0.7912], ["C", "4a", 0.1655, 0.1677, 0.7912], ["C", "4a", 0.2804, 0.2906, 0.3778], ["C", "4a", 0.2905, 0.1833, 0.7399], ["C", "4a", 0.3783, 0.0847, 0.2238], ["C", "4a", 0.4462, 0.2916, 0.4706], ["O", "4a", 0.0374, 0.2124, 0.7512], ["O", "4a", 0.0615, 0.3902, 0.5222], ["O", "4a", 0.098, 0.4788, 0.8774], ["O", "4a", 0.1526, 0.3908, 0.755], ["O", "4a", 0.202, 0.1101, 0.8698], ["O", "4a", 0.255, 0.2424, 0.6627], ["O", "4a", 0.2837, 0.0419, 0.2553], ["O", "4a", 0.3356, 0.4881, 0.6107], ["O", "4a", 0.3401, 0.1392, 0.1416], ["O", "4a", 0.4153, 0.1359, 0.7794], ["O", "4a", 0.4649, 0.4668, 0.8345], ["Cl", "4a", 0.344, 0.065, 0.5079], ["Cl", "4a", 0.3815, 0.307, 0.9923]], "relaxed_in": "r²SCAN+U+rVV10 (U = 2.5 eV on Fe)", "starting_structure": "a measured one from the Crystallography Open Database", "slab": {"atoms": 140, "thickness_A": 23.9, "surface_cell": {"a": 8.53, "b": 8.53, "gamma": 116.1}}}, "ground_state": {"method": "r²SCAN+U+rVV10", "program": "dft", "energy_above_hull_meV_per_atom": 101, "magnetic_order": "ferrimagnetic"}, "notes_on_the_results": {"notes": ["As cut, the slab has an electric field inside, from a polar cut or from charge that passes between its sides, and it wasn't relaxed. Another termination of this face needn't have one. Such a field tilts a slab's levels, and makes its energy depend on its thickness. So its figures are unreliable, and none is given as a value.", "The cut breaks 1.5 Fe–O (1.94 Å) bonds per nm², besides 1.5 H···O (1.93 Å) hydrogen bonds, for the two new faces together.", "The remaining notes are on the crystal's structure and ground state.", "Its opposed Fe moments are equal, as in an antiferromagnet, and it counts as ferrimagnetic only because no symmetry relates their sites."], "on_the_method": {"known_error": "None applies, since it gives no value."}}, "run_times": {"this_property": ["The learned potential PET-OMat, first guess at the structure, which DFT may not use (70 atoms): 24 s on 4 vCPUs (AMD EPYC).", "The learned potential PET-OMat, screening and relaxations of candidate slabs, 10 runs: from 10 s (at most 96 atoms) to 16 min (at most 200 atoms, 1 face) on 16 vCPUs, summing to 64 min.", "r²SCAN+U+rVV10 single point, 18 runs (spin-polarised): from 51 s (70 atoms, 24 k-points) to 18 min (140 atoms, 24 k-points, cell with vacuum) on 16 vCPUs (AMD EPYC), summing to 2.1 h.", "r²SCAN+U+rVV10 single point, 4 runs (210 atoms, spin-polarised, cell with vacuum): from 17 min (35 k-points) to 43 min (24 k-points) on 32 vCPUs, summing to 1.9 h.", "r²SCAN+U+rVV10 relaxation in a fixed cell, 3 runs (140 atoms, spin-polarised, cell with vacuum): from 6.7 min (4 k-points, 21 steps) to 19 min (12 k-points, 14 steps) on 16 vCPUs (AMD EPYC), summing to 36 min.", "r²SCAN+U+rVV10 relaxation in a fixed cell (210 atoms, 12 k-points, spin-polarised, cell with vacuum, 12 steps): 32 min on 32 vCPUs (AMD EPYC).", "r²SCAN+U+rVV10 single point with band energies, 2 runs (spin-polarised): 29 s (70 atoms, 12 k-points, bands at 1 k-point) and 20 min (210 atoms, 24 k-points, bands at 14 k-points, cell with vacuum) on 16 vCPUs (AMD EPYC).", "HSE06 single point with band energies (70 atoms, 12 k-points, bands at 2 k-points, spin-polarised): 68 s on 32 vCPUs (AMD EPYC).", "Together these used 143 vCPU-hours.", "These runs were for 6 cuts of its faces together."]}}